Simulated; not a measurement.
{"formula": "Bi2Ge2S5", "space_group": "P-3m1", "property": "electronic permittivity and Born charges", "method": {"name": "HSE06 perturbation theory, with the ions held, on the structure from r²SCAN+rVV10", "program": "dft", "known_error": "In our tests of HSE06 on 19 crystals without moments, the electronic permittivity was typically 2% from the measured one, and at worst 35% too low."}, "notes": ["The indices and the reflectance, at normal incidence, hold well below the gap and above the vibrations, and the polarisability is by Clausius and Mossotti's relation. A single permittivity is a mean over directions, and the single index and the reflectance follow from the mean electronic permittivity. The principal indices are listed lowest first, and the birefringence is their spread.", "Tensors have x along a and y in the plane of a and b, and a Born tensor is that of the atom at its site's listed position, with a row for each direction of the field. An element's sites are numbered in the structure's order.", "The remaining notes are on the crystal's structure and ground state.", "The ground state's two gaps alone don't show whether spin–orbit coupling has inverted the bands.", "Without spin–orbit coupling, the gap in r²SCAN+rVV10 of a compound of Pb, Bi or Po can be far wider than the real one, as it is in PbTe and Bi₂Te₃.", "With spin–orbit coupling a gap in r²SCAN+rVV10 is usually too narrow, unless the bands are inverted, so it needn't be nearer the real one than the gap without."], "caution": "Some of these results are doubtful; see the notes after them.", "structure": {"cell": {"a": 3.925, "c": 15.657}, "sites": [["Bi", "2c", 0, 0, 0.3154], ["Ge", "2d", "1/3", "2/3", 0.0971], ["S", "1a", 0, 0, 0], ["S", "2d", "1/3", "2/3", 0.4099], ["S", "2d", "1/3", "2/3", 0.8074]], "relaxed_in": "r²SCAN+rVV10", "starting_structure": "a calculated one, made by putting other elements into a structure from the Materials Project or the Crystallography Open Database and relaxing it with the learned potential PET-OMat"}, "values": {"electronic_permittivity": 15.1, "refractive_index": 3.89, "principal_refractive_indices": [3.249, 4.174, 4.174], "birefringence": 0.924, "reflectance_below_the_gap": 0.349, "electronic_polarisability_Å3_per_formula_unit": 41.1, "electronic_permittivity_tensor": [[17.4, 0, 0], [0, 17.4, 0], [0, 0, 10.6]], "born_charges_e": [{"site": "Bi", "mean": 5.33, "tensor": [[6.41, 0, 0], [0, 6.41, 0], [0, 0, 3.16]]}, {"site": "Ge", "mean": 4.75, "tensor": [[5.84, 0, 0], [0, 5.84, 0], [0, 0, 2.55]]}, {"site": "S1", "mean": -4.61, "tensor": [[-5.69, 0, 0], [0, -5.69, 0], [0, 0, -2.47]]}, {"site": "S2", "mean": -3.35, "tensor": [[-4.31, 0, 0], [0, -4.31, 0], [0, 0, -1.43]]}, {"site": "S3", "mean": -4.42, "tensor": [[-5.11, 0, 0], [0, -5.11, 0], [0, 0, -3.04]]}]}, "ground_state": {"method": "r²SCAN+rVV10", "program": "dft", "energy_above_hull_meV_per_atom": 85, "magnetic_order": "none"}, "notes_on_the_results": {"notes": ["Where the gap without exact exchange is narrow or closed, as it is here, HSE06's electronic permittivity can be far off. In our test on PbS, as HSE06 relaxed it, it was 24% too low.", "Spin–orbit coupling may invert the bands, and these values, which leave it out, could then be far off.", "The structure's stability wasn't tested in HSE06. In r²SCAN+rVV10 a vibration at Γ is imaginary, at 97i cm⁻¹."]}, "run_times": {"this_property": ["HSE06 single point (9 atoms, 72 k-points): 12 s on 16 vCPUs (AMD EPYC).", "HSE06 DFPT permittivity and Born charges with their ground state (9 atoms, 72 k-points, 784-point k-mesh for the field's response in a reduced basis, 1,024-point k-mesh for the sum of the electric susceptibility, 9-point k-mesh for the exact exchange in that response): 14 min on 32 vCPUs (AMD EPYC).", "Together these used 7.3 vCPU-hours."]}}